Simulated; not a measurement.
{"formula": "Cs2AgEuCl6", "space_group": "Fm-3m", "property": "relaxed structure and formation energy", "method": {"name": "r²SCAN+rVV10", "program": "dft"}, "notes": ["A learned potential took the relaxation's first steps, and DFT finished it. No distortion of lower symmetry was looked for, except any that an order of spins or orbitals brings, so the crystal may be unstable against one.", "The hull is built from a list of measured and predicted phases of these elements, in the same method. Most of those were relaxed by a learned potential and then loosely by DFT, which in a few left the potential's cell as it was.", "In our tests the cohesive energies of 22 transition metals missed by 0.4 eV per atom on average, and a compound carries its elements' errors in proportion.", "Our list of phases has no other structure of this formula, so none was compared.", "r²SCAN can make the volume of a compound of divalent Eu 5% too small. It also binds trivalent Eu too weakly, by about 0.6 eV for each Eu atom beyond its usual error, in our test against measurement."], "caution": "Some of these results are doubtful; see the notes after them.", "values": {"formation_energy_eV_per_atom": -2.09, "energy_above_hull_meV_per_atom": 0, "cohesive_energy_eV_per_atom": 3.59, "band_gap_eV": 0.0, "states_at_fermi_level_per_eV_per_atom": 0.36, "unenhanced_sommerfeld_coefficient_mJ_per_K2_per_mol_of_atoms": 0.86, "density_g_per_cm3": 4.02, "volume_Å3_per_atom": 30.48, "magnetic_order": "ferromagnetic", "kind_of_order_is_decided_in_this_method": false, "net_moment_μB_per_formula_unit": 6.0, "dimensions_of_bonding": 3, "is_polar": false, "nearest_neighbours_Å": {"Ag–Cl": 2.65, "Eu–Cl": 2.69, "Cs–Cl": 3.78}, "neighbours": {"Cs": "12 Cl at 3.78 Å [CsCl₁₂ cuboctahedron]", "Ag": "6 Cl at 2.65 Å [AgCl₆ octahedron]", "Eu": "6 Cl at 2.69 Å [EuCl₆ octahedron]", "Cl": "1 Ag at 2.65 Å, 1 Eu at 2.69 Å and 4 Cs at 3.78 Å"}, "lowest_mixture_of_other_formulas": [{"formula": "Cs3EuCl6", "space_group": "C2/c", "share_of_atoms": 0.429, "formation_energy_eV_per_atom": -2.408, "structure_is_by_analogy": true}, {"formula": "Eu2AgCl6", "space_group": "P3", "share_of_atoms": 0.257, "formation_energy_eV_per_atom": -2.271, "structure_is_by_analogy": true}, {"formula": "CsAgCl2", "space_group": "Cmcm", "share_of_atoms": 0.171, "formation_energy_eV_per_atom": -1.518, "structure_is_from": "the Materials Project"}, {"formula": "CsAgCl3", "space_group": "I4/mmm", "share_of_atoms": 0.143, "formation_energy_eV_per_atom": -1.413, "structure_is_from": "the Materials Project"}], "energy_above_that_mixture_meV_per_atom": -12}, "structure": {"cell": {"a": 10.683}, "sites": [["Cs", "8c", 0.25, 0.25, 0.25], ["Ag", "4a", 0, 0, 0], ["Eu", "4b", 0.5, 0.5, 0.5], ["Cl", "24e", 0.2483, 0, 0]], "relaxed_in": "r²SCAN+rVV10", "before_relaxation": {"source": "a calculated one from the Alexandria database", "space_group": "Fm-3m", "cell": {"a": 10.888}, "sites": [["Cs", "8c", 0.25, 0.25, 0.25], ["Ag", "4a", 0, 0, 0], ["Eu", "4b", 0.5, 0.5, 0.5], ["Cl", "24e", 0.2484, 0, 0]]}}, "notes_on_the_results": {"notes": ["The states at the Fermi level are averaged over about 0.1 eV. Its bands overlap so little that this average may be what gives it most of them, so they and the Sommerfeld coefficient are only rough.", "Through its 6 Cl, Ag shares corners with 6 Eu. Through its 6 Cl, Eu shares corners with 6 Ag. That count leaves out Cs.", "The formation energy is relative to bcc Cs, fcc Ag, distorted bcc Eu (antiferromagnetic in r²SCAN+rVV10) and Cl₂ molecules.", "The relaxed crystal is itself among the listed phases, one built by analogy with a form of Cs₂AgNdCl₆.", "Its Eu has a moment of about 6 μB, which marks it as trivalent, or nearly so. The real trivalent ion has no moment in its ground state, since its orbital moment, which is left out here, cancels its spin. r²SCAN+rVV10 also puts its one empty majority-spin 4f level at or just above the Fermi level, which closes any real gap or makes it far too narrow.", "The magnetic order is undecided, since the lowest states are too close to rank with confidence.", "A distortion to a lower symmetry strains the crystal by up to 0.6% and shifts atoms by up to 0.02 Å, which is averaged out in the structure that is given.", "It has no gap, as the valence and conduction bands overlap, by at least 0.09 eV. r²SCAN puts europium's filled 4f states too high, which often closes a gap, and then makes its magnetic order unreliable. In that functional the crystal's electrons nearly fill whole bands, so the real one may well be a semiconductor.", "r²SCAN+rVV10 can choose the wrong magnetic order in a metal."], "on_the_method": {"known_error": "On compounds with a large volume per atom in our tests, it missed measured formation enthalpies by 0.06 eV per atom and volumes by 1.7% on average. Its competing phases and elements may have used any of our builds. Put on one zero, their energies agreed within 0.13 meV per atom in nine of ten, but about one magnetic run in fifty ended in another state."}}, "run_times": {"relaxation_and_ground_state": ["The learned potential PET-OMat, first guess at the structure, which DFT may not use (10 atoms): 17 s on 4 vCPUs (Intel Xeon).", "r²SCAN+rVV10 single point, 5 runs (10 atoms, spin-polarised): from 29 s (4×4×4 k-mesh, light settings) to 44 s (3×3×3 k-mesh) on 4 vCPUs (Intel Xeon), summing to 2.9 min.", "r²SCAN+rVV10 single point, 4 runs (spin-polarised): from 15 s (20 atoms, 32 k-points, light settings) to 46 s (20 atoms, 150 k-points) on 16 vCPUs (Intel Xeon), summing to 1.9 min.", "r²SCAN+rVV10 relaxation, 2 runs (spin-polarised, 5 steps): 50 s (10 atoms, 5×5×5 k-mesh) and 1.8 min (20 atoms, 64 k-points) on 16 vCPUs (Intel Xeon).", "r²SCAN+rVV10 single point, 2 runs (10 atoms, 4×4×4 k-mesh, spin-polarised, light settings): 13 to 22 s each on 4 vCPUs (Intel Xeon).", "r²SCAN+rVV10 single point, 3 runs (20 atoms, spin-polarised): from 17 s (32 k-points, light settings) to 1.9 min (160 k-points) on 16 vCPUs (Intel Xeon), summing to 2.5 min.", "r²SCAN+rVV10 relaxation, 2 runs (10 atoms, spin-polarised): 16 s (5×5×5 k-mesh, 5 steps) and 26 s (7×7×7 k-mesh, 2 steps) on 16 vCPUs (Intel Xeon).", "r²SCAN+rVV10 single point with band energies, 3 runs (10 atoms, 7×7×7 k-mesh, spin-polarised): from 14 s (bands at 11 k-points) to 26 s (bands at 40 k-points) on 16 vCPUs (Intel Xeon), summing to 62 s.", "Together these used 2.6 vCPU-hours."]}}